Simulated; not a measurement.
{"formula": "GaCrF6", "space_group": "R-3", "property": "electric field gradients and quadrupole couplings", "method": {"name": "r²SCAN+U (U = 1 eV on Cr)", "program": "dft", "known_error": "In our tests on 74 crystals, none a known magnet or with a U, 83 quadrupole couplings lay typically 10% from the measured ones, but small ones can be far off, and in four salts with nearly degenerate d orbitals Fe's Mössbauer splittings were mostly 1.6 to 3 times too large."}, "notes": ["The gradients are for atoms at rest. Vzz is the tensor's principal value of largest size. A coupling is the size of eQVzz/h, for the isotope's tabulated quadrupole moment Q (Stone, IAEA, INDC(NDS)-0833, 2021).", "The gradients are those of the magnetic state, whose order, uneven filling of the orbitals or slight distortion can give a site a gradient or an asymmetry that the structure's symmetry forbids. Where it makes a site's atoms differ, the largest is given. An NQR line leaves out the hyperfine field of that order, which would split it.", "The remaining notes are on the crystal's structure and ground state.", "In our tests on five chlorides and bromides, the gap in r²SCAN with a U was up to 1.5 eV too narrow. We have tested no fluoride, whose gap may be several eV too narrow.", "r²SCAN+U can choose the wrong magnetic order, or give one to a crystal that really has none."], "structure": {"cell": {"a": 4.938, "c": 13.195}, "sites": [["Ga", "3a", 0, 0, 0], ["Cr", "3b", 0, 0, 0.5], ["F", "18f", 0.0023, 0.3776, 0.7494]], "relaxed_in": "r²SCAN+U (U = 1 eV on Cr)", "starting_structure": "a calculated one, made by putting other elements into a structure from the Materials Project or the Crystallography Open Database and relaxing it with the learned potential PET-OMat"}, "values": {"sites": {"Ga": {"Vzz_1e21_V_per_m2": -0.48, "asymmetry": 0.0, "Vzz_axis": "along c", "isotope": "69Ga", "quadrupole_coupling_size_MHz": 1.97, "highest_NQR_line_MHz": 0.984}, "Cr": {"Vzz_1e21_V_per_m2": -0.26, "asymmetry": 0.0, "isotope": "53Cr", "quadrupole_coupling_size_MHz": 0.941, "highest_NQR_line_MHz": 0.47}, "F": {"Vzz_1e21_V_per_m2": 13.8, "asymmetry": 0.27}}}, "ground_state": {"method": "r²SCAN+U", "program": "dft", "energy_above_hull_meV_per_atom": 1, "magnetic_order": "ferromagnetic"}, "notes_on_the_results": {"notes": ["By Löwdin's projections, Ga's p orbital along the axis of Vzz holds 0.37 electrons, and the two across it 0.36 each on average. These counts move charge from anions to cations, so they compare only between sites with like neighbours, and to about 0.03 electron. In our tests an imbalance of under 0.2 electron followed the gradient poorly."]}, "run_times": {"this_property": ["r²SCAN+U single point with electric field gradients (8 atoms, 8×8×8 k-mesh, spin-polarised): 29 s on 4 vCPUs (AMD EPYC).", "r²SCAN+U single point (8 atoms, 8×8×8 k-mesh, spin-polarised): 37 s on 4 vCPUs (AMD EPYC).", "Together these used 4.4 vCPU-minutes."]}}